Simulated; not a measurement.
{"step": "SiH3N(CH3)2* → SiH2N(CH3)2* + H*", "covered_by": "PF3*, 6 in the cell, or 3.8 a nm²", "face": "MnP-type RhSi(011)", "about": "Part of a network of reactions for the thermal atomic layer deposition of RhSi on itself. The slab was cut from the crystal at rev-vdW-DF2's lattice (a = 5.570, b = 3.107, c = 6.393 Å), and is 7.0 Å thick, with its lowest 50% of atoms held and Si outermost. In rev-vdW-DF2 it had the lowest surface energy of 38 endings of 9 low-index faces that aren't polar, each in its smallest cell, at chemical potentials midway between those of the film's equilibria with its two neighbouring solids. In rev-vdW-DF2's tests of this slab with Cl, CO and an adatom, a finer k-mesh than the energies' moved an energy of adsorption by up to 0.02 eV (1.2%), and more held layers by 0.05 eV (3.8%), where the percentages are of those energies' mean size. The film is taken to be this form of the crystal, though it may grow in another, or be amorphous.", "method": "Plane-wave PAW DFT in our DFT code. rev-vdW-DF2 made the structures and vibrations, from starts that learned potentials proposed, and r²SCAN+rVV10, optB88-vdW and RPBE are single points on those structures. optB88-vdW is close kin to rev-vdW-DF2, so their agreement shows little. RPBE has no dispersion, so it binds large fragments too weakly, to the slab and to each other. A star marks what is adsorbed. Energies are electronic, with no zero-point energy unless they say so. PET-MAD ran with D3 dispersion. The slab is Rh48Si48, with its lowest 48 atoms held, in a cell of 1.58 nm² by 25 Å, with a dipole correction. Its k-mesh is 2×2 shifted for structures and 2×2 shifted for energies, which are extrapolated from a Gaussian smearing of 0.2 eV. Each energy had a search for lower electronic states. rev-vdW-DF2's also tested for a magnet, and the other methods have spin only where it found one. In a bond or a structure the slab's atoms are marked (s) and the layer's (l), and z is from the slab's highest atom under the layer alone. Atoms count as bonded within 1.22 times the sum of their covalent radii plus 0.1 Å, and hollows of different stacking aren't told apart. Wavenumbers are with the slab held still, so by the reduced mass the stretch of a bond to one of its atoms is too low, by up to about half where that atom is much the lighter. The layer is held still too, so the stretch of a heavy atom's bond to one of its light atoms can be several times too low. The layer's copies are spectators, and whatever the equation names is added to them. Every structure has that same count, which stay whole on the slab but are arranged anew, and its energy is taken against the layer alone, as its own search arranged it, which needn't be the lowest way. What is added can squeeze the spectators into the rest of a small cell, which can cost more than on a wide face at this coverage. Only a metal atom that is added, bare or in a complex, may bond to spectators, and not if one of its ligands is their like. Any other bond to one counts as another species, and so as another step. Whether such a layer would form, or last at a process's temperature, isn't tested here. Each reactant and product is at its lowest found, in a cell of its own with the whole layer. But SiH3N(CH3)2* was sought by landing the free molecule, so a lower form may lie behind a barrier. A path may pass through such a form, and the values still count from the given one.", "the_layer_alone_in_rev-vdW-DF2": {"copies_by_their_bonds": {"P to 1 Rh": 6}}, "search": "The learned potential PET-MAD began 18 scans and 40 guesses with the bonds half made, tried tops in 64 further arrangements of the spectators, and refined the lowest. DFT tried 2 of its lowest paths, and a lower one may exist. Moves between sites, of the spectators too, are taken to be faster than the step.", "known_errors": ["Against 15 barriers of small molecules on Ru, Rh, Ir and NiAl, derived from measurements (three are those of functionals that match molecular beams, one of them RPBE), the mean absolute error was 0.41 eV (46% of the mean size) in rev-vdW-DF2, 0.50 (55%) in r²SCAN+rVV10, 0.35 (39%) in optB88-vdW and 0.16 (18%) in RPBE. On average rev-vdW-DF2 put the 7 from the gas 0.56 eV (77%) too low, the 5 splittings on the surface 0.29 eV (31%) too low and the 3 recombinations 0.28 eV (22%) too high. In rev-vdW-DF2, 29 differences between them of over 0.2 eV (0.87 on average) were 58% off, and 86% had the right sign. So rev-vdW-DF2 missed our pass mark (0.2 eV and 25%, with differences under 50% off and 85% right in sign). RPBE met it. Trends between faces are barely tested. No measured case had a halogen, a precursor or a large ligand, or was on Mo or a silicide.", "That check is of clean faces. Among spectators only two values were checked, water's binding among O on Ru and CO's barrier to burning among O on Rh (with 0.44 of a layer, against the measured 0.5), and the mean absolute error was 0.18 eV (20% of the mean size) in rev-vdW-DF2, 0.33 (37%) in r²SCAN+rVV10, 0.18 (21%) in optB88-vdW and 0.27 (30%) in RPBE. These are too few for a pass.", "A lower arrangement may exist. A fragment that is no step's reactant has seldom had such a start.", "Of 161 random states and tops on covered faces, a search twice as long from another seed found one lower by over 0.1 eV for 29 (18%), by 1.12 eV at most, and only a higher one for 25. It found one for 1 of the 2 that had none.", "In 14 random cases with no spin in the narrower cells, VASP's r²SCAN+rVV10 gave the saddles' heights over their two ends within 0.008 eV of this program's on average (1.0% of their mean size), and 0.04 eV at worst."], "outcome": "The top is a saddle that was converged on DFT's forces, with a negative curvature along its mode. DFT relaxations from its two sides gave the structures before and after it. Those could stop at 0.05 eV/Å, so either may be a shelf and no true minimum.", "top_above_the_reactants_eV": {"covered": {"rev-vdW-DF2": 0.03, "r²SCAN+rVV10": 0.04, "optB88-vdW": 0.04, "RPBE": 0.04, "range": "0.01 eV, of values near zero (0.01 eV without RPBE)"}, "clean": {"rev-vdW-DF2": 0.05, "r²SCAN+rVV10": 0.07, "optB88-vdW": 0.07, "RPBE": 0.07}}, "top_above_the_free_molecule_eV": {"covered": {"rev-vdW-DF2": -0.86, "r²SCAN+rVV10": -1.05, "optB88-vdW": -0.85, "RPBE": 1.02, "range": "2.07 eV, 219% of their mean size (0.20 eV without RPBE)", "signs": "differ, but only by RPBE's"}, "clean": {"rev-vdW-DF2": -1.71, "r²SCAN+rVV10": -1.92, "optB88-vdW": -1.63, "RPBE": -0.54}}, "rise_of_the_top_from_the_clean_face_eV": {"rev-vdW-DF2": 0.85, "r²SCAN+rVV10": 0.86, "optB88-vdW": 0.78, "RPBE": 1.57, "range": "0.79 eV, 78% of their mean size (0.08 eV without RPBE)", "signs": "agree"}, "entrance": "PET-MAD pressed the molecule through the layer onto the slab and lifted it off in several ways, and DFT relaxed only the highest point of the lowest one or two, with the height of its centre held and springs that keep its bonds from stretching far, which can raise it. A point whose layer then moved by over 0.8 Å is passed over, so the easiest way in may be lower. It lay 3.6 Å from the slab, and at -0.30 eV against the free molecule in rev-vdW-DF2. So no clear barrier over the gas was seen, but the potential may hide one further in. The layer moved by up to 0.6 Å in that relaxation, so a point further in may lie higher.", "rates": {"about": "By transition-state theory, at kT/h over the highest in free energy of the top and the two sides, with no tunnelling, diffusion or count of equivalent paths. Where two fragments meet, a constant is per site, and is to be multiplied by both coverages. The adsorbate's atoms vibrate harmonically on a rigid slab, with imaginary modes and those under 50 cm⁻¹ raised to that, which understates the entropy of what is loosely bound. They leave out the layer's own vibrations and the entropy of its arrangements. The products apart have no energy here, so no rise to them is counted.", "°C": [200, 300, 400], "forward": {"rev-vdW-DF2_zero_point_change_to_the_top_eV": -0.05, "rev-vdW-DF2_prefactor_over_the_top_at_300_°C_per_s": "6.9e+12", "log10_rate_constant_per_s": {"rev-vdW-DF2": [13.0, 13.0, 13.0], "r²SCAN+rVV10": [12.8, 12.9, 12.9], "optB88-vdW": [12.9, 12.9, 12.9], "RPBE": [12.9, 12.9, 13.0], "range": [0.2, 0.1, 0.1], "range_without_RPBE": [0.2, 0.1, 0.1]}}, "from_the_gas": {"about": "Of an ideal gas that is trapped at every collision, and then either leaves or takes this step, on 15 sites a nm². It assumes a free way to where the path begins, which may be a ready hole in the layer, so the real chance may be orders of magnitude lower.", "collisions_per_site_and_s_at_10_Pa": [9300.0, 8500.0, 7800.0], "log10_chance_per_collision_if_the_way_in_is_free": {"rev-vdW-DF2": [0.0, 0.0, -0.3], "r²SCAN+rVV10": [0.0, 0.0, 0.0], "optB88-vdW": [0.0, 0.0, -0.3], "RPBE": [-17.6, -15.6, -14.1], "range": [17.6, 15.6, 14.1], "range_without_RPBE": [0.0, 0.0, 0.3]}}}, "in_rev-vdW-DF2": {"apart": {"SiH3N(CH3)2*": "N to 1 Si; Si to 1 Rh and 1 Si; H to 1 Rh"}, "along_the_path": {"before": {"eV_against_the_top_on_the_structures_mesh": -0.03, "parting_Si10–H12_Å": 1.78, "bonded": "N to 1 Si; Si to 1 Rh and 1 Si; H to 1 Rh"}, "top": {"eV_against_the_top_on_the_structures_mesh": 0.0, "parting_Si10–H12_Å": 2.06, "bonded": "N to 1 Si; Si to 1 Rh and 1 Si; H to 1 Rh"}, "after": {"eV_against_the_top_on_the_structures_mesh": -0.16, "parting_Si10–H12_Å": 2.89, "bonded": "N to 1 Si; Si to 2 Rh and 1 Si; H to 2 Rh"}}, "at_the_top": {"bonds_to_the_slab_Å": {"N5–Si(s)": [1.94], "Si10–Rh(s)": [2.35], "Si10–Si(s)": [2.87], "H12–Rh(s)": [1.64]}, "own_bonds_Å": {"C1–N5": 1.48, "N5–C6": 1.49, "N5–Si10": 1.89, "Si10–H11": 1.49, "Si10–H13": 1.49}, "bader_charge_e": 0.15, "bader_charges_e": {"C1": 0.28, "N5": -1.54, "C6": 0.28, "Si10": 2.27}, "work_function_eV": {"the_layer_alone": 5.35, "with_it": 4.91}, "wavenumbers_cm-1": "301i 77 110 139 208 220 267 297 316 333 371 429 480 524 571 739 846 888 925 1010 1082 1112 1156 1214 1391 1416 1424 1437 1446 1459 1757 2149 2169 2935 2959 3014 3038 3044 3081", "to_the_nearest_spectators_Å": ["H8–F(l) 2.31", "H7–F(l) 2.39", "C1–F(l) 2.90"], "structure_Å": "C1 0.00 0.00 2.60; H2 1.03 0.38 2.67; H3 -0.46 0.03 3.60; H4 -0.58 0.62 1.91; N5 0.03 -1.40 2.11; C6 0.81 -2.24 3.07; H7 1.79 -1.79 3.23; H8 0.92 -3.25 2.67; H9 0.27 -2.29 4.03; Si10 -1.70 -2.12 1.88; H11 -1.71 -3.16 2.95; H12 -2.59 -3.53 0.68; H13 -2.57 -0.99 2.29; Si(s) 0.62 -1.57 0.27; Rh(s) -1.54 -2.80 -0.36; F(l) 1.83 -5.37 2.89; F(l) 3.47 -3.08 2.11; F(l) 0.09 2.88 2.27"}}, "notes": ["In RPBE the reactant lies above the free molecule at this structure, so barriers and rates from that state mean little there."], "doubts": ["Some of these results are doubtful; see the notes after them."], "notes_on_the_results": {"doubts": ["In rev-vdW-DF2 3 of 7 starts of SiH3N(CH3)2* didn't stay as they were. The lowest of those became SiH2N(CH3)2* + H*, 0.07 eV below the given state, which may be short-lived.", "On PET-MAD 7 of 56 starts of SiH3N(CH3)2* broke up, so it may split where it reaches the slab, as most of those starts put it in a ready hole in the layer. Its state is only the lowest that stayed whole.", "In rev-vdW-DF2 1 of 5 starts of SiH3N(CH3)2* on the clean face didn't stay as they were. The lowest of those became SiH2N(CH3)2* + H*, 0.16 eV below the given state, which may be short-lived.", "On PET-MAD 15 of 112 starts of SiH3N(CH3)2* on the clean face broke up, so it may split as it lands. Its state is only the lowest that stayed whole."]}, "run_times": ["a search for a fragment's layers with the learned potential PET-MAD (144 atoms): 4,945 s on 16 vCPUs (AMD EPYC).", "anneals by molecular dynamics, and relaxations with a learned potential, and not DFT (120 atoms): 71 s on one shared H100.", "relaxations with a learned potential, and not DFT (120 atoms): 2 s on one shared H100.", "rev-vdW-DF2 relaxation of a slab in our DFT code, 5 runs (120 atoms): 130 to 171 s each on 16 vCPUs (AMD EPYC).", "rev-vdW-DF2 single point on a slab in our DFT code, with a search for lower electronic states, 3 runs (120 to 133 atoms): 35 to 334 s each on 16 vCPUs (AMD EPYC).", "a search for a fragment's poses with the learned potential PET-MAD (109 atoms): 950 s on 16 vCPUs (AMD EPYC).", "a search for a step's saddles with the learned potential PET-MAD, 2 runs (109 to 133 atoms): 734 to 1,830 s each on 16 vCPUs (AMD EPYC).", "a search for a fragment's poses among spectators with the learned potential PET-MAD (133 atoms): 1,311 s on 16 vCPUs (AMD EPYC).", "rev-vdW-DF2 search for a saddle and its ends in our DFT code, with the learned potential PET-MAD choosing the steps (133 atoms): 1,065 s on 16 vCPUs (Intel Xeon).", "r²SCAN+rVV10 single point on a slab in our DFT code, with a search for lower electronic states, 2 runs (120 to 133 atoms): 210 to 250 s each on 16 vCPUs (AMD EPYC).", "optB88-vdW single point on a slab in our DFT code, with a search for lower electronic states, 2 runs (120 to 133 atoms): 51 to 55 s each on 16 vCPUs (AMD EPYC).", "RPBE single point on a slab in our DFT code, with a search for lower electronic states, 2 runs (120 to 133 atoms): 35 to 37 s each on 16 vCPUs (AMD EPYC).", "rev-vdW-DF2 force constants of an adsorbate by finite differences in our DFT code, 3 runs (133 atoms): 859 to 2,016 s each on 16 vCPUs (AMD EPYC, Intel Xeon)."]}